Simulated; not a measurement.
{"formula": "CoF2", "space_group": "P4_2/mnm", "property": "relaxed structure and formation energy", "method": {"name": "r²SCAN+U (U = 2.3 eV on Co)", "program": "dft", "known_error": "On oxides and halides with a U in our tests, it missed measured formation enthalpies by 0.03 eV per atom and volumes by 1% on average. Its competing phases and elements may have used any of our builds. Put on one zero, their energies agreed within 0.13 meV per atom in nine of ten, but about one magnetic run in fifty ended in another state."}, "notes": ["The hull is built from a list of measured and predicted phases of these elements, in the same method. Most of those were relaxed by a learned potential and then loosely by DFT, which in a few left the potential's cell as it was.", "The energies of the metals with a U, and of O₂, F₂ and Cl₂, each have a shift that is fitted to measured formation enthalpies.", "In our tests on fluorides of Cr and Co, the method favoured the metal's higher valence by about 0.2 eV per metal atom, which bears on the energy above the hull.", "The formation energy is relative to Co's fitted energy and F₂'s fitted energy.", "In our tests on five chlorides and bromides, the gap in r²SCAN with a U was up to 1.5 eV too narrow. We have tested no fluoride, whose gap may be several eV too narrow.", "r²SCAN+U can choose the wrong magnetic order, or give one to a crystal that really has none."], "caution": "Some of these results are doubtful; see the notes after them.", "values": {"formation_energy_eV_per_atom": -2.363, "energy_above_hull_meV_per_atom": 0, "band_gap_eV": 3.83, "gap_is_direct": false, "least_direct_gap_eV": 3.86, "density_g_per_cm3": 4.59, "volume_Å3_per_atom": 11.69, "magnetic_order": "antiferromagnetic", "kind_of_order_is_decided_in_this_method": true, "net_moment_μB_per_formula_unit": 0.0, "dimensions_of_bonding": 3, "is_polar": false, "nearest_neighbours_Å": {"Co–F": 2.02}, "neighbours": {"Co": "6 F (2 at 2.02 and 4 at 2.06 Å) [CoF₆ octahedron, angles 78 to 102°]", "F": "3 Co (1 at 2.02 and 2 at 2.06 Å)"}, "shortest_distances_of_other_pairs_Å": {"Co–Co": 3.19}, "lowest_mixture_of_other_formulas": [{"formula": "Co2F5", "space_group": "Fdd2", "share_of_atoms": 0.933, "formation_energy_eV_per_atom": -2.141, "structure_is_from": "OQMD"}, {"formula": "Co", "share_of_atoms": 0.067}], "energy_above_that_mixture_meV_per_atom": -365}, "measured": ["Measured at 293 K: a = 4.696 Å and c = 3.179 Å (O'Toole and Streltsov, Acta Crystallographica B, 2001; COD 2103614). The relaxed volume is 0.1% larger. In the measured cell, the relaxed fractional coordinates put every atom within 0.01 Å of its measured place.", "The measured enthalpy of formation is −2.324 eV per atom, at 298 K, from the emf of solid-electrolyte cells, taken here to be of the form with space group P4_2/mnm (Jacob and Hajra, Bulletin of Materials Science, 1987).", "The measured magnetic order is antiferromagnetic, at low temperature (quoted by Chatterji et al., arXiv:1301.5788, 2013).", "The measured ordered moment of its Co atoms is 2.57 μB, at a low temperature (quoted by Chatterji and Hansen, arXiv:1106.1349, 2011).", "The measured Néel temperature is 38 K, by inelastic neutron scattering, on a powder (Chatterji et al., arXiv:1301.5788, 2013).", "The measured direction of the moments is along c (quoted by Chatterji et al., arXiv:1301.5788, 2013).", "The measured bulk modulus is 104 GPa, at room temperature, by x-ray diffraction under pressure (Barreda-Argüeso et al., Physical Review B, 2013).", "The measured isotropic shear modulus is 39.2 GPa, at room temperature, from the elastic constants, on a single crystal (assessed by Jones, thesis, 1976). In a magnet, the spins and their domains can soften a measured modulus.", "The measured Debye temperature is 428 K, from room-temperature elastic constants, on a single crystal (assessed by Jones, thesis, 1976).", "The measured heat capacity is 22.93 J/(K·mol of atoms), at 298 K, from a thermochemical table (quoted by the CRC Handbook of Chemistry and Physics, 2000).", "The measured standard entropy is 27.33 J/(K·mol of atoms), at 298 K, from a thermochemical table (quoted by the CRC Handbook of Chemistry and Physics, 2000).", "The measured static permittivity is 4.91, along c, at room temperature, by infrared reflectivity, on a single crystal (Dubrovin et al., arXiv:2406.15574, 2024).", "The measured static permittivity is 5.79, in the basal plane, at room temperature, by infrared reflectivity, on a single crystal (Dubrovin et al., arXiv:2406.15574, 2024).", "The measured electronic permittivity is 2.25, in the basal plane, at room temperature, by infrared reflectivity, on a single crystal (Dubrovin et al., arXiv:2406.15574, 2024).", "A measured enthalpy of formation is usually for about 298 K, and from the elements in their standard states. It includes zero-point motion and the heat that the compound and its elements take up from 0 K, which a calculated formation energy leaves out.", "A real order can be non-collinear, or repeat over a longer distance than any of the few arrangements that are calculated.", "An ordered moment that is measured by neutrons includes the orbital part, and in an antiferromagnet is lowered by zero-point fluctuations of the spins, while a calculated one is the spin within a sphere.", "Measured: density 4.46 g/cm³ (298 K).", "Measured: density 4.592 g/cm³ (rutile, 298 K, X-ray density).", "Measured: formation enthalpy -666 kJ/mol, or -2.3 eV/atom (tetragonal).", "Measured: formation enthalpy -661.1 kJ/mol (298 K).", "Measured: formation enthalpy -671.5 kJ/mol (298.15 K).", "Measured: volume 11.69 Å³/atom (diffraction)."], "structure": {"cell": {"a": 4.69, "c": 3.189}, "sites": [["Co", "2a", 0, 0, 0], ["F", "4f", 0.3043, 0.3043, 0]], "relaxed_in": "r²SCAN+U (U = 2.3 eV on Co)", "before_relaxation": {"source": "a calculated one from the Open Quantum Materials Database", "space_group": "Pnnm", "cell": {"a": 4.312, "b": 4.732, "c": 3.23}, "sites": [["Co", "2a", 0, 0, 0], ["F", "4g", 0.2814, 0.324, 0]]}}, "notes_on_the_results": {"notes": ["DFT reaches this structure both by itself and after a learned potential has taken the relaxation's first steps. No distortion of lower symmetry was looked for, except any that an order of spins or orbitals brings, so the crystal may be unstable against one.", "The crystal's relaxation began in space group Pnnm with 6 atoms in the primitive cell, and ended within 0.03 Å of the higher symmetry of space group P4_2/mnm.", "Through its 6 F, Co shares edges with 2 Co, and corners with 8 Co (Co–F–Co 129°).", "Another structure of this formula, one built by analogy with a form of MnF₂, in space group Pbcn, lies 14 meV per atom above the crystal.", "The relaxed crystal is itself among the listed phases, one from the Materials Project, and the Materials Project or the COD lists a sample in its space group.", "The lowest calculated mixture of competing phases rests on the fitted energy of Co, with which that metal's compounds are usually off by 0.1 eV for each of its atoms, and seldom by over 0.3. Alloys and other metal-rich compounds of Co are left out in r²SCAN+U, and one of them might lower the mixture.", "Occupations of the d shells' natural orbitals, out of 1 for each spin, with U = 2.3 eV on Co: Co, majority 1.00 × 5 and minority 1.00 × 2, 0.09, 0.08, 0.03.", "The electrons with a U may settle in several states, and this is the lowest that a search found in this cell.", "The band gap is indirect, from M to A. The least direct gap lies at R."]}, "run_times": {"relaxation_and_ground_state": ["The learned potential PET-OMat, first guess at the structure, which DFT may not use (6 atoms): 8 s on 4 vCPUs (AMD EPYC).", "r²SCAN+U single point, 21 runs: from 3 s (6 atoms, 128 k-points, spin-polarised) to 14 s (24 atoms, 32 k-points, spin-polarised, light settings) on 4 vCPUs (AMD EPYC), summing to 2.4 min.", "r²SCAN+U single point, 2 runs (12 atoms, 192 k-points, spin-polarised, light settings): 4 s each on 16 vCPUs (AMD EPYC).", "r²SCAN+U search for the lowest filling of the orbitals, 3 runs (6 atoms, spin-polarised, light settings): from 4 s (45 k-points) to 33 s (54 k-points) on 4 vCPUs (AMD EPYC), summing to 58 s.", "r²SCAN+U relaxation, 4 runs (6 atoms, spin-polarised): from 6 s (90 k-points, 6 steps) to 16 s (128 k-points, 8 steps) on 4 vCPUs (AMD EPYC), summing to 40 s.", "r²SCAN+U relaxation, 2 runs (6 atoms, 540 k-points, spin-polarised, 2 steps): 8 to 12 s each on 16 vCPUs.", "r²SCAN+U single point with band energies (6 atoms, 540 k-points, bands at 252 k-points, spin-polarised): 6 s on 16 vCPUs (AMD EPYC).", "r²SCAN+U single point with band energies, 2 runs (6 atoms, 540 k-points, spin-polarised): 9 s (bands at 20 k-points) and 11 s (bands at 75 k-points) on 4 vCPUs (AMD EPYC).", "Together these used 27 vCPU-minutes."]}}